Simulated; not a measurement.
{"formula": "YSe3O9", "space_group": "Cc", "property": "magnetic ground state among collinear orders", "method": {"name": "r²SCAN", "program": "dft", "known_error": "On insulators without a U in our tests, it told rightly whether a magnet has a net moment or is an antiferromagnet in 124 of 135, missed measured ordered moments by 0.4 μB on average, and gave an order to 9 of 22 that really have none. Its competing phases and elements may have used any of our builds. Put on one zero, their energies agreed within 0.13 meV per atom in nine of ten, but about one magnetic run in fifty ended in another state."}, "notes": ["The moments are spins alone, and a site's is that within a sphere whose radius is about 0.4 of its atom's shortest bond.", "A label such as Se1 counts that element's sites, in the structure's order."], "caution": "Some of these results are doubtful; see the notes after them.", "values": {"magnetic_order": "ferromagnetic", "kind_of_order_is_decided_in_this_method": false, "net_moment_μB_per_formula_unit": 1.0, "magnetisation_T": 0.05, "site_moments_μB": {"Se1": 0.06, "O1": 0.08, "O2": 0.22, "O3": 0.28, "O6": 0.04}, "list_of_orders": [{"order": "spins opposed in none of the O2–O3 pairs at 4.62 Å, all of the O2–O2 pairs at 5.09 Å and none of the O2–O3 pairs at 5.46 Å", "energy_meV_per_magnetic_atom": -0.1}, {"order": "spins opposed in none of the O2–O3 pairs at 4.62 Å, all of the O2–O2 pairs at 5.09 Å and all of the O2–O3 pairs at 5.46 Å", "energy_meV_per_magnetic_atom": 0.0}, {"order": "parallel spins", "energy_meV_per_magnetic_atom": 0}]}, "structure": {"cell": {"a": 13.931, "b": 8.321, "c": 10.013, "beta": 126.84}, "sites": [["Y", "4a", 0, 0.236, 0], ["Se", "4a", 0.1406, 0.1256, 0.7893], ["Se", "4a", 0.2426, 0.4697, 0.7497], ["Se", "4a", 0.335, 0.0338, 0.6306], ["O", "4a", 0.0634, 0.1111, 0.8642], ["O", "4a", 0.131, 0.0564, 0.21], ["O", "4a", 0.1558, 0.3962, 0.8021], ["O", "4a", 0.1734, 0.3682, 0.1382], ["O", "4a", 0.2599, 0.3333, 0.652], ["O", "4a", 0.2908, 0.1248, 0.9645], ["O", "4a", 0.3706, 0.4691, 0.421], ["O", "4a", 0.4139, 0.0881, 0.292], ["O", "4a", 0.4351, 0.1292, 0.6224]], "relaxed_in": "r²SCAN", "starting_structure": "a calculated one from the Alexandria database"}, "ground_state": {"method": "r²SCAN", "program": "dft", "energy_above_hull_meV_per_atom": 127}, "notes_on_the_results": {"notes": ["By their coarse meshes of k-points, the list's energies can be several meV off.", "The magnetic order is undecided, since the lowest states are too close to rank with confidence. One of them has opposed spins and no net moment, and the values are for another.", "This is the lowest state found from 12 collinear starts. The list's distances and energies, per magnetic atom, are from rougher runs with fewer k-points, on the structure relaxed from parallel spins. The differences below zero are too small for those runs to tell, and the lowest had no final run. The gap depends on the order: in r²SCAN and on the same k-points, another state, with opposed spins and no net moment, has a gap that is 0.07 eV wider. The list leaves out further states, from +0.1 up. The atoms that count as magnetic here are 2/9 of the O.", "Where a spin is spread over several atoms, as here, the gap in r²SCAN was typically about half of HSE06's in our tests."]}}